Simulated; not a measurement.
{"property": "hyperfine couplings of a paramagnetic defect, as ESR and ENDOR would see them", "host": "α-Al₂O₃", "formula": "Al2O3", "defect": "Cl on a site of O next to Hf on a site of Al", "symbol": "Cl_O–Hf_Al", "charge": 1, "spin_S": "1/2", "method": "Every coupling is calculated by DFT, and not measured, in the plane-wave PAW program VASP 6.6.1 (a patched build), with the tensors as in Szász, Hornos, Marsman and Gali (Phys. Rev. B 88, 075202). Each is under its method's name: the screened hybrid HSE06; DD-PBE0, an unscreened hybrid with a share of 1/ε∞ = 0.322 of exact exchange (with ε∞ from r²SCAN in our DFT code); the meta-GGA r²SCAN; or the GGA PBEsol. With less exact exchange a trapped carrier tends to spread further. The cell has 190 sites, on r²SCAN's lattice from our DFT code, with the Γ point alone, a cutoff of 400 eV and the PAW files Al_GW, Cl_GW, Hf_sv and O. The starting structure and the spin came from an earlier search over sites, shapes and spins, in r²SCAN and HSE06 in our DFT code. HSE06 relaxed it at that spin, aiming at forces under 0.05 eV/Å. Each method was then made self-consistent at that one structure and spin, from HSE06's orbitals. The contact term includes VASP's perturbative term for the core's polarisation at O, which VASP finds with a GGA's potential in every method. It leaves out the frozen core's polarisation at Al, Cl and Hf. No quadrupole coupling is given for Hf, as the field gradient there depends too much on the PAW file or on spin–orbit coupling. The calculation is scalar-relativistic, with no spin–orbit coupling, and so has no g shift and no orbital term. It has no vibrations either. Nuclear spins, moments and abundances are from EasySpin's table, after Stone (IAEA INDC(NDS)-0658 and 0650).", "lab_check": "Couplings of a host's own d metal, or of a guest like it, with spin in its d shell are hardly checked, and may be as poor as those of other transition metals. For transition-metal guests' own nuclei, the method missed its check against 28 measured couplings: HSE06's median error in a coupling's size was 39%, with 8 within 30%. DD-PBE0's was 39%, r²SCAN's 51% and PBEsol's 48%. Even the 16 d³ and d⁵ ions of V to Fe, which have little orbital moment, were all too small in size in HSE06, by 30 to 57%. The 5 d⁷ and d⁸ ions of Co, Ni and Cu, whose orbital term is left out, were all too large, by 15 to 216%. For nuclei other than transition-metal guests' own, the method passed its check against 73 measured couplings of 45 centres: HSE06's median error in a coupling's size was 7%, with 65 within 30%. DD-PBE0's was 7%, r²SCAN's 10% and PBEsol's 19%. HSE06's median error in 16 measured quadrupole couplings' sizes was 8%, and 58 of 71 centres had the point group of their source's model. Signs weren't checked, and many of the measured values were read from abstracts or from others' tables. Another 8 measured centres have no finished calculation.", "known_error": "In tests in HSE06 on a few centres, the largest coupling of the atom with the most spin changed by up to 7% in a cell twice as large (5 centres, in SiC, AlN, Si₃N₄ and HfO₂), by up to 3% with a higher cutoff and finer grids (9 centres), and by under 1% when relaxed further (10). In the first two of those tests, weaker couplings changed by up to 11% and 6%. All of those were at the Γ point. For five more centres in smaller cells of InGaZnO₄, In₂O₃ and ZnO, three of them at a mean-value point, the higher cutoff and finer grids changed none by over 4%. In narrower gaps the spin reaches further, and the errors are larger: for Se⁺ in Si, in PBEsol, 512 sites on a mesh changed the nearest Si's coupling by about 20%, and a weaker one by over a factor of two. Each PAW file was tested on a few small radicals or free ions, against all-electron X2C in PySCF in the same functional, with the coupling's operator by our own code. Each isotope below has VASP's error in a for the worst test with s-like spin, and for the worst with pure p or d spin, whose a comes from polarisation alone, where there was such a test. Those errors are percentages of the all-electron HSE06 value, and a positive one lies on the side away from zero. With p or d spin, much of r²SCAN's and PBEsol's difference from HSE06 in a is this error in the core's treatment, so b and the atoms' spins compare the functionals more fairly. The field gradients weren't tested in that way. Quadrupole couplings of B, Zn, Ga, Ge and In may be somewhat off. Searching 61 defects again, with three times the random moves, found a lower state at 7 of their 183 stable charges (4%).", "definitions": "Couplings are for H = S·A·I, with the state's whole spin S, and include the sign of the isotope's magnetic moment. The isotropic part a is the contact term. The axial part b is half of the dipolar principal value of largest size, so an axial tensor has a + 2b along its axis and a − b across it. At g = 2, 28.0 MHz splits a line by 1 mT. Vzz is the electric field gradient's principal value of largest size, and η is |Vxx − Vyy|/|Vzz|. In the methods other than HSE06, b and Vzz are from the principal values whose axes lie nearest to HSE06's. An atom's spin is the net spin, in electrons, of all the space that is nearer to it than to any other atom, so a vacancy's is shared among its neighbours. The parts by angular momentum are those within its PAW sphere, which misses much of a diffuse orbital and can take in some of a neighbour's. Places are in Å from the defect's middle. They and the axes are in the Cartesian frame of the primitive cell below. A small v is a vacancy.", "notes": ["Spin lies in the d shell of Hf. Except in high-spin d⁵ and octahedral d³, the missing orbital term can change its couplings by up to a factor of three, or even their sign.", "The quadrupole coupling of Al may be somewhat too small, through its PAW file."], "structure_in_HSE06": {"in_words": "One Cl lies on a 4-fold site of O, with 3 Al at 2.13 to 2.27 Å, 1 Hf at 2.37 Å and 6 O at 2.64 to 2.74 Å. One Hf lies on a 6-fold site of Al, with 5 O at 2.00 to 2.22 Å and 1 Cl at 2.37 Å. Those two atoms are 2.37 Å apart.", "atoms_as_element_x_y_z_spin": ["Cl -0.45 -0.73 0.81 0.06", "Hf 0.45 0.73 -0.81 0.63", "O 1.16 -1.00 -1.51 0.02", "O 1.41 2.38 -1.45 0.07", "O -1.51 0.85 -1.46 0.07", "Al -2.37 -0.68 1.74 0.01", "Al 0.46 -2.36 -0.27 0.00", "O 1.88 0.82 0.83 0.04", "O -0.41 1.99 0.80 0.00", "Al 0.37 0.85 2.21 0.00"]}, "spin_on_all_atoms_by_element": {"HSE06": {"Al": 0.05, "Cl": 0.06, "Hf": 0.63, "O": 0.26}, "DD-PBE0": {"Al": 0.05, "Cl": 0.06, "Hf": 0.64, "O": 0.26}, "r²SCAN": {"Al": 0.05, "Cl": 0.07, "Hf": 0.62, "O": 0.26}, "PBEsol": {"Al": 0.07, "Cl": 0.07, "Hf": 0.58, "O": 0.28}}, "isotopes": {"¹⁷⁷Hf": {"I": "7/2", "γ/2π_MHz/T": 1.728, "Q_barn": 3.37, "natural_abundance_percent": 18.6, "tests_on_radicals": {"with pure d spin": "none", "with s-like spin": {"all_electron_a_in_HSE06_MHz": 511, "VASP's_error_percent": {"HSE06": 10, "r²SCAN": 10, "PBEsol": 12}}, "VASP's_error_in_b_in_HSE06_percent": -7}}, "³⁵Cl": {"I": "3/2", "γ/2π_MHz/T": 4.177, "Q_barn": -0.0817, "natural_abundance_percent": 75.78, "tests_on_radicals": {"with s-like spin": {"all_electron_a_in_HSE06_MHz": 75.1, "VASP's_error_percent": {"HSE06": 2, "r²SCAN": -10, "PBEsol": 9}}, "with pure p spin": {"all_electron_a_in_HSE06_MHz": -17.0, "VASP's_error_percent": {"HSE06": -28, "r²SCAN": 82, "PBEsol": -97}}, "VASP's_error_in_b_in_HSE06_percent": 0}}, "²⁷Al": {"I": "5/2", "γ/2π_MHz/T": 11.103, "Q_barn": 0.1466, "natural_abundance_percent": 100.0, "tests_on_radicals": {"with s-like spin": {"all_electron_a_in_HSE06_MHz": 640, "VASP's_error_percent": {"HSE06": -1, "r²SCAN": -5, "PBEsol": 0}}, "with pure p spin": {"all_electron_a_in_HSE06_MHz": -118, "VASP's_error_percent": {"HSE06": 4, "r²SCAN": 11, "PBEsol": -4}}, "VASP's_error_in_b_in_HSE06_percent": 0}}, "¹⁷O": {"I": "5/2", "γ/2π_MHz/T": -5.774, "Q_barn": -0.0256, "natural_abundance_percent": 0.038, "tests_on_radicals": {"with s-like spin": {"all_electron_a_in_HSE06_MHz": -275, "VASP's_error_percent": {"HSE06": 3, "r²SCAN": 15, "PBEsol": 6}}, "with pure p spin": {"all_electron_a_in_HSE06_MHz": -58.8, "VASP's_error_percent": {"HSE06": 5, "r²SCAN": 69, "PBEsol": 19}}, "VASP's_error_in_b_in_HSE06_percent": 2}}}, "about_the_shells": "No symmetry was imposed on the runs. The approximate point group has those of the crystal's operations that keep the nearby atoms within 0.07 Å (0.2 Å in a flexible network, if its bonds match), and the main spins and their couplings within 15%, in HSE06 or on a mesh if one was run. Spins and tensors are averaged over it, since the supercell and its k-point often have less symmetry than the defect. Where they split like nuclei by more than that, the group found is too low. A shell is the nuclei of one element that lie about as far from the defect's middle and whose principal values match within about 5% of the largest, by symmetry or by chance. Its values are their mean, and its place, neighbours and axis are those of one of them. Only the defect's own atoms, those with the most spin and the most strongly coupled are given, and none that lies nearly as close to the defect's image in the next cell. The values are for one frozen structure, whose spin can be gathered on fewer atoms than ESR finds. A real centre that hops or tunnels between like distortions shows their average, and one on another of the host's sites may differ.", "approximate_point_group": "C1", "shells": [{"nucleus": "¹⁷⁷Hf", "count": 1, "role": "the defect's own and the one with the most spin in HSE06", "place_Å": "0.45 0.73 -0.81", "neighbours": "5 O at 2.00 to 2.22 Å and 1 Cl at 2.37 Å", "spin_on_each_atom": {"HSE06": 0.63, "DD-PBE0": 0.639, "r²SCAN": 0.622, "PBEsol": 0.579}, "spin_in_its_sphere_in_HSE06": {"s": 0.004, "p": 0.005, "d": 0.6}, "isotropic_a_MHz": {"HSE06": -65.5, "DD-PBE0": -77.0, "r²SCAN": -46.8}, "axial_b_MHz": {"HSE06": -18.0, "DD-PBE0": -18.2, "r²SCAN": -15.1, "PBEsol": -18.3}, "principal_values_in_HSE06_MHz": [-102, -52.1, -42.8], "axis_of_b_in_HSE06": "-0.30 0.67 0.67"}, {"nucleus": "³⁵Cl", "count": 1, "role": "the defect's own", "place_Å": "-0.45 -0.73 0.81", "from_the_nearest_atom_with_the_most_spin_Å": 2.37, "neighbours": "3 Al at 2.13 to 2.27 Å and 1 Hf at 2.37 Å", "spin_on_each_atom": {"HSE06": 0.061, "DD-PBE0": 0.059, "r²SCAN": 0.066, "PBEsol": 0.072}, "spin_in_its_sphere_in_HSE06": {"p": -0.006, "d": 0.027}, "isotropic_a_MHz": {"HSE06": -1.0, "DD-PBE0": -1.62, "r²SCAN": 1.4, "PBEsol": 2.58}, "axial_b_MHz": {"HSE06": 1.37, "DD-PBE0": 1.4, "r²SCAN": 1.15, "PBEsol": 1.27}, "principal_values_in_HSE06_MHz": [-3.68, 1.75, -1.07], "quadrupole_coupling_eQVzz/h_MHz": {"HSE06": 14.4, "DD-PBE0": 14.4, "r²SCAN": 13.9, "PBEsol": 14.1}, "η_in_HSE06": 0.77}, {"nucleus": "²⁷Al", "count": 1, "place_Å": "-2.37 -0.68 1.74", "from_the_nearest_atom_with_the_most_spin_Å": 4.06, "neighbours": "5 O at 1.77 to 2.04 Å and 1 Cl at 2.13 Å", "spin_on_each_atom": {"HSE06": 0.014, "DD-PBE0": 0.013, "r²SCAN": 0.017, "PBEsol": 0.02}, "spin_in_its_sphere_in_HSE06": {"s": 0.005, "p": 0.005, "d": 0.002}, "isotropic_a_MHz": {"HSE06": 46.8, "DD-PBE0": 41.3, "r²SCAN": 55.8, "PBEsol": 76.0}, "axial_b_MHz": {"HSE06": 2.36, "DD-PBE0": 2.21, "r²SCAN": 2.63, "PBEsol": 2.96}, "principal_values_in_HSE06_MHz": [51.5, 44.6, 44.4], "axis_of_b_in_HSE06": "0.87 -0.03 -0.49", "quadrupole_coupling_eQVzz/h_MHz": {"HSE06": -6.07, "DD-PBE0": -6.05, "r²SCAN": -6.0, "PBEsol": -6.16}, "η_in_HSE06": 0.86}, {"nucleus": "²⁷Al", "count": 1, "place_Å": "-2.08 2.10 -2.76", "from_the_nearest_atom_with_the_most_spin_Å": 3.48, "neighbours": "6 O at 1.84 to 2.00 Å", "spin_on_each_atom": {"HSE06": 0.006, "DD-PBE0": 0.005, "r²SCAN": 0.006, "PBEsol": 0.006}, "spin_in_its_sphere_in_HSE06": {"s": 0.003, "p": 0.003, "d": 0.001}, "isotropic_a_MHz": {"HSE06": 25.5, "DD-PBE0": 24.5, "r²SCAN": 25.1, "PBEsol": 28.5}, "axial_b_MHz": {"HSE06": 1.5, "DD-PBE0": 1.48, "r²SCAN": 1.49, "PBEsol": 1.61}, "principal_values_in_HSE06_MHz": [28.5, 24.2, 23.8], "axis_of_b_in_HSE06": "0.37 -0.62 0.69", "quadrupole_coupling_eQVzz/h_MHz": {"HSE06": -4.69, "DD-PBE0": -4.73, "r²SCAN": -4.49, "PBEsol": -4.51}, "η_in_HSE06": 0.45}, {"nucleus": "²⁷Al", "count": 1, "place_Å": "0.32 3.55 -2.30", "from_the_nearest_atom_with_the_most_spin_Å": 3.19, "neighbours": "6 O at 1.81 to 1.99 Å", "spin_on_each_atom": {"HSE06": 0.006, "DD-PBE0": 0.006, "r²SCAN": 0.005, "PBEsol": 0.007}, "spin_in_its_sphere_in_HSE06": {"s": 0.002, "p": 0.001, "d": 0.002}, "isotropic_a_MHz": {"HSE06": 15.0, "DD-PBE0": 14.7, "r²SCAN": 13.9, "PBEsol": 15.6}, "axial_b_MHz": {"HSE06": 0.77, "DD-PBE0": 0.78, "r²SCAN": 0.75, "PBEsol": 0.73}, "principal_values_in_HSE06_MHz": [16.5, 14.8, 13.7], "axis_of_b_in_HSE06": "0.68 -0.62 0.39", "quadrupole_coupling_eQVzz/h_MHz": {"HSE06": -3.89, "DD-PBE0": -3.94, "r²SCAN": -3.7, "PBEsol": -3.68}, "η_in_HSE06": 0.7}, {"nucleus": "¹⁷O", "count": 1, "place_Å": "-1.51 0.85 -1.46", "from_the_nearest_atom_with_the_most_spin_Å": 2.08, "neighbours": "3 Al at 1.83 to 1.95 Å and 1 Hf at 2.08 Å", "spin_on_each_atom": {"HSE06": 0.065, "DD-PBE0": 0.065, "r²SCAN": 0.065, "PBEsol": 0.067}, "spin_in_its_sphere_in_HSE06": {"p": 0.015}, "isotropic_a_MHz": {"HSE06": -3.26, "DD-PBE0": -3.62, "r²SCAN": -8.24, "PBEsol": -1.48}, "core's_part_of_a_in_HSE06_MHz": 3.04, "axial_b_MHz": {"HSE06": -6.03, "DD-PBE0": -6.02, "r²SCAN": -5.96, "PBEsol": -6.06}, "principal_values_in_HSE06_MHz": [-15.3, 3.35, 2.19], "axis_of_b_in_HSE06": "0.03 0.71 -0.70", "quadrupole_coupling_eQVzz/h_MHz": {"HSE06": -2.51, "DD-PBE0": -2.52, "r²SCAN": -2.46, "PBEsol": -2.4}, "η_in_HSE06": 0.71}, {"nucleus": "¹⁷O", "count": 1, "place_Å": "1.41 2.38 -1.45", "from_the_nearest_atom_with_the_most_spin_Å": 2.01, "neighbours": "3 Al at 1.81 to 1.96 Å and 1 Hf at 2.01 Å", "spin_on_each_atom": {"HSE06": 0.065, "DD-PBE0": 0.065, "r²SCAN": 0.066, "PBEsol": 0.066}, "spin_in_its_sphere_in_HSE06": {"p": 0.016}, "isotropic_a_MHz": {"HSE06": 1.28, "DD-PBE0": 0.9, "r²SCAN": -4.1, "PBEsol": 2.76}, "core's_part_of_a_in_HSE06_MHz": 3.34, "axial_b_MHz": {"HSE06": -6.51, "DD-PBE0": -6.53, "r²SCAN": -6.43, "PBEsol": -6.37}, "principal_values_in_HSE06_MHz": [-11.7, 8.14, 7.44], "axis_of_b_in_HSE06": "0.70 -0.30 0.64", "quadrupole_coupling_eQVzz/h_MHz": {"HSE06": 2.09, "DD-PBE0": 2.1, "r²SCAN": 2.1, "PBEsol": 2.01}, "η_in_HSE06": 0.38}, {"nucleus": "¹⁷O", "count": 1, "place_Å": "1.88 0.82 0.83", "from_the_nearest_atom_with_the_most_spin_Å": 2.18, "neighbours": "3 Al at 1.85 to 2.05 Å and 1 Hf at 2.18 Å", "spin_on_each_atom": {"HSE06": 0.043, "DD-PBE0": 0.043, "r²SCAN": 0.044, "PBEsol": 0.045}, "spin_in_its_sphere_in_HSE06": {"p": 0.008}, "isotropic_a_MHz": {"HSE06": -3.7, "DD-PBE0": -3.66, "r²SCAN": -8.91, "PBEsol": -4.55}, "core's_part_of_a_in_HSE06_MHz": 1.69, "axial_b_MHz": {"HSE06": -3.84, "DD-PBE0": -3.83, "r²SCAN": -3.97, "PBEsol": -3.8}, "principal_values_in_HSE06_MHz": [-11.4, 0.54, -0.27], "axis_of_b_in_HSE06": "0.66 0.75 -0.05", "quadrupole_coupling_eQVzz/h_MHz": {"HSE06": 2.27, "DD-PBE0": 2.28, "r²SCAN": 2.18, "PBEsol": 2.12}, "η_in_HSE06": 0.85}], "agreement_between_methods": {"about": "Each is against HSE06. The overlap is 1 − Σ|s − s′|/Σ(|s| + |s′|) over all atoms, and is 1 where their spins are the same. The counts and the mean are over the shells above that have a principal value of 5 MHz or more in HSE06, and the mean is of the changes' sizes, in the principal value whose axis lies nearest to that of HSE06's largest.", "DD-PBE0": {"overlap_of_the_atoms'_spins": 0.99, "shells_with_the_same_sign_of_a": "7 of 7", "same_strongest_shell": true, "mean_change_in_the_largest_principal_value_percent": 5}, "r²SCAN": {"overlap_of_the_atoms'_spins": 0.99, "shells_with_the_same_sign_of_a": "6 of 7", "same_strongest_shell": true, "mean_change_in_the_largest_principal_value_percent": 25}, "PBEsol": {"overlap_of_the_atoms'_spins": 0.95, "shells_with_the_same_sign_of_a": "7 of 7", "same_strongest_shell": false, "mean_change_in_the_largest_principal_value_percent": 22}}, "host_crystal": {"space_group": "R-3c", "primitive_cell_Å": ["-4.7596 0.0000 0.0000", "2.3798 -4.1219 0.0000", "-2.3798 1.3740 4.3321"], "supercell_matrix": [[-2, -3, -1], [0, 2, -1], [3, 0, -1]], "nearest_image_Å": 12.7}, "run_times": ["a rough start in PBEsol or PBEsol+U, an HSE06 relaxation, and the couplings in HSE06 and then in the three other methods, in VASP (190 atoms): 3,964 s on 16 vCPUs (AMD EPYC)."]}